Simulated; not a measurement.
{"formula": "Ca3InGa3", "space_group": "C2/m", "property": "relaxed structure and formation energy", "method": {"name": "r²SCAN", "program": "dft", "known_error": "On alloys and other crystals with few anions or none in our tests, it missed measured formation enthalpies by 0.05 eV per atom and volumes by 1.5% on average. Its competing phases and elements may have used any of our builds. Put on one zero, their energies agreed within 0.13 meV per atom in nine of ten, but about one magnetic run in fifty ended in another state."}, "notes": ["A learned potential took the relaxation's first steps, and DFT finished it. No distortion of lower symmetry was looked for, except any that an order of spins or orbitals brings, so the crystal may be unstable against one.", "The hull is built from a list of measured and predicted phases of these elements, in the same method. Most of those were relaxed by a learned potential and then loosely by DFT, which in a few left the potential's cell as it was.", "The states at the Fermi level are averaged over about 0.1 eV.", "A label such as Ca1 counts that element's sites, in the structure's order.", "The formation energy is relative to fcc Ca, tetragonal In and α-Ga.", "Our list of phases has no other structure of this formula, so none was compared."], "structure": {"cell": {"a": 11.24, "b": 4.547, "c": 14.817, "beta": 110.28}, "sites": [["Ca", "4i", 0.0255, 0, 0.3755], ["Ca", "4i", 0.1076, 0, 0.925], ["Ca", "4i", 0.2385, 0, 0.2204], ["In", "4i", 0.2602, 0, 0.6058], ["Ga", "4i", 0.3793, 0, 0.4596], ["Ga", "4i", 0.3993, 0, 0.9255], ["Ga", "4i", 0.4689, 0, 0.7767]], "relaxed_in": "r²SCAN", "before_relaxation": {"source": "a calculated one from the Alexandria database", "space_group": "C2/m", "cell": {"a": 11.302, "b": 4.582, "c": 14.9, "beta": 110.04}, "sites": [["Ca", "4i", 0.0248, 0, 0.3754], ["Ca", "4i", 0.1082, 0, 0.925], ["Ca", "4i", 0.2383, 0, 0.2202], ["In", "4i", 0.261, 0, 0.6063], ["Ga", "4i", 0.3786, 0, 0.4588], ["Ga", "4i", 0.3982, 0, 0.9261], ["Ga", "4i", 0.4708, 0, 0.7772]]}}, "values": {"formation_energy_eV_per_atom": -0.543, "energy_above_hull_meV_per_atom": 36, "cohesive_energy_eV_per_atom": 3.0, "band_gap_eV": 0.0, "states_at_fermi_level_per_eV_per_atom": 0.47, "unenhanced_sommerfeld_coefficient_mJ_per_K2_per_mol_of_atoms": 1.11, "density_g_per_cm3": 4.15, "volume_Å3_per_atom": 25.37, "magnetic_order": "none", "dimensions_of_bonding": 3, "is_polar": false, "nearest_neighbours_Å": {"Ga–Ga": 2.56, "In–Ga": 2.74, "Ca–Ga": 3.15}, "neighbours": {"Ca1": "6 Ga (2 at 3.22, 2 at 3.24 and 2 at 3.29 Å), 4 In (2 at 3.25, 1 at 3.32 and 1 at 3.52 Å) and 4 Ca (1 at 3.85, 1 at 3.93 and 2 at 3.96 Å) [1 more Ga at 3.73 Å]", "Ca2": "7 Ga at 3.17 to 3.28 Å and 6 Ca at 3.74 to 3.93 Å", "Ca3": "6 Ga (2 at 3.15, 3 at 3.27 and 1 at 3.34 Å), 2 In at 3.43 Å and 6 Ca at 3.74 to 3.96 Å", "In": "4 Ga (2 at 2.74, 1 at 2.79 and 1 at 2.91 Å) and 6 Ca at 3.25 to 3.52 Å", "Ga1": "1 Ga at 2.56 Å, 3 In (2 at 2.74 and 1 at 2.91 Å) and 5 Ca (2 at 3.24, 2 at 3.29 and 1 at 3.34 Å)", "Ga2": "2 Ga at 2.56 and 2.58 Å (107° apart) and 7 Ca at 3.15 to 3.28 Å", "Ga3": "1 Ga at 2.58 Å, 1 In at 2.79 Å (Ga–Ga–In 112°) and 7 Ca (2 at 3.17, 2 at 3.22 and 3 at 3.27 Å)"}, "shortest_distances_of_other_pairs_Å": {"In–In": 3.81}, "lowest_mixture_of_other_formulas": [{"formula": "Ca3Ga5", "space_group": "Cmcm", "share_of_atoms": 0.571, "formation_energy_eV_per_atom": -0.588, "structure_is_from": "the Materials Project"}, {"formula": "CaIn", "space_group": "I4/mmm", "share_of_atoms": 0.286, "formation_energy_eV_per_atom": -0.586, "structure_is_from": "the Materials Project"}, {"formula": "CaGa", "space_group": "Cmcm", "share_of_atoms": 0.143, "formation_energy_eV_per_atom": -0.534, "structure_is_from": "the Materials Project"}], "energy_above_that_mixture_meV_per_atom": 36}, "notes_on_the_results": {"notes": ["No moments survive from a start with parallel spins."]}, "run_times": {"relaxation_and_ground_state": ["The learned potential PET-MAD, first guess at the structure, which DFT may not use (14 atoms): 14 s on 4 vCPUs (AMD EPYC).", "r²SCAN single point (14 atoms, 36 k-points, spin-polarised): 28 s on 4 vCPUs (AMD EPYC).", "r²SCAN single point, 3 runs (14 atoms): from 9 s (120 k-points, light settings) to 16 s (288 k-points) on 16 vCPUs (AMD EPYC), summing to 38 s.", "r²SCAN relaxation (14 atoms, 120 k-points, 5 steps): 17 s on 16 vCPUs (AMD EPYC).", "r²SCAN single point with band energies (14 atoms, 144 k-points, bands at 215 k-points): 30 s on 16 vCPUs (AMD EPYC).", "Together these used 25 vCPU-minutes."]}}